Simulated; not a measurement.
{"formula": "CuGe2As3", "space_group": "Imm2", "property": "electric field gradients and quadrupole couplings", "method": {"name": "r²SCAN", "program": "dft", "known_error": "In our tests on 74 crystals, 83 quadrupole couplings of various elements lay typically 10% from the measured ones, and within 25% four times in five, though small ones can be far off."}, "notes": ["The gradients are for atoms at rest. Vzz is the tensor's principal value of largest size. A coupling is the size of eQVzz/h, for the isotope's tabulated quadrupole moment Q (Stone, IAEA, INDC(NDS)-0833, 2021). A site's number counts its element's sites in the structure's order."], "caution": "Some of these results are doubtful; see the notes after them.", "structure": {"cell": {"a": 3.97, "b": 11.835, "c": 5.62}, "sites": [["Cu", "2a", 0, 0, 0], ["Ge", "4d", 0, 0.3362, 0.0214], ["As", "2b", 0, 0.5, 0.2801], ["As", "4d", 0, 0.1598, 0.2534]], "relaxed_in": "r²SCAN", "starting_structure": "a calculated one from the Alexandria database"}, "values": {"sites": {"Cu": {"Vzz_1e21_V_per_m2": 2.55, "asymmetry": 0.49, "Vzz_axis": "along b", "isotope": "63Cu", "quadrupole_coupling_size_MHz": 13.6, "highest_NQR_line_MHz": 7.05}, "Ge": {"Vzz_1e21_V_per_m2": -4.32, "asymmetry": 0.27, "isotope": "73Ge", "quadrupole_coupling_size_MHz": 20.5, "highest_NQR_line_MHz": 3.39}, "As1": {"Vzz_1e21_V_per_m2": -24.5, "asymmetry": 0.51, "isotope": "75As", "quadrupole_coupling_size_MHz": 184, "highest_NQR_line_MHz": 96.1}, "As2": {"Vzz_1e21_V_per_m2": -15.5, "asymmetry": 0.07, "isotope": "75As", "quadrupole_coupling_size_MHz": 117, "highest_NQR_line_MHz": 58.5}}}, "ground_state": {"method": "r²SCAN", "program": "dft", "energy_above_hull_meV_per_atom": 6, "magnetic_order": "none"}, "notes_on_the_results": {"notes": ["By Löwdin's projections, Cu's d orbitals hold 9.74 electrons, and dxy + dx²−y² − (dxz + dyz)/2 − dz² is +0.01, with z along the axis of Vzz. These counts move charge from anions to cations, so they compare only between sites with like neighbours, and to about 0.03 electron. A positive imbalance makes Vzz more positive, but uneven p orbitals, which aren't counted, often outweigh it.", "At Ge, As1 and As2, a coarser mesh of k-points may change the gradient by up to a quarter, or by 0.04 × 10²¹ V/m² where it is small.", "The remaining notes are on the crystal's structure and ground state.", "The crystal lies 6 meV per atom above another structure of this formula, one from Alexandria in space group Cc."]}, "run_times": {"this_property": ["r²SCAN single point with electric field gradients, 2 runs (6 atoms): 17 s (1,536 k-points) and 24 s (3,000 k-points) on 16 vCPUs (AMD EPYC).", "r²SCAN single point (6 atoms, 648 k-points): 32 s on 4 vCPUs (AMD EPYC).", "Together these used 13 vCPU-minutes."]}}